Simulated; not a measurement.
{"formula": "ZnS", "space_group": "P6_3mc", "property": "lattice thermal conductivity", "of": {"temperature_K": 600}, "method": {"name": "the phonons' Boltzmann equation with three-phonon, four-phonon and isotope scattering, and wave-like tunnelling between branches, on forces from r²SCAN", "program": "The DFT code, phono3py 4.13 and FourPhonon 1.3, with our own scripts for the force constants", "known_error": "In our test of r²SCAN near 300 K on 7 crystals with such strongly damped phonons, it was typically a factor of 1.4 from the measured value, and mostly too low."}, "notes": ["The conductivity is a mean over directions, for the perfect lattice as it is at 0 K, whether or not that survives to this temperature.", "The force constants were fitted to the forces in 70 randomly displaced supercells, with Born charges found by perturbation theory with r²SCAN.", "The strongest bonds set the cubic forces' share, which says little of a loosely held atom.", "The carriers' medians are weighted by the heat that each mode carries, and that of the free path needn't be the product of the other two. These medians follow whichever modes still carry the heat, so more scattering can raise them.", "Branches are counted from the lowest at each wavevector.", "The phonons' mesh has 363 wavevectors, and a listed mode's share of the heat is that of all its equivalent wavevectors together. The modes nearest Γ also stand for the longer waves that the mesh misses, so their shares, and those of the lowest frequencies, depend on the mesh. The four-phonon rates are sampled at random, so the lifetime and share of a mode that is scattered mostly that way can be far off.", "Tunnelling between branches is in the conductivity, and is left out of the shares of the heat and of the medians. Tunnelling isn't calculated again for any figure in grains, with one isotope or without four-phonon scattering.", "The grains' walls are taken to scatter every phonon.", "Wavevectors q are in the reciprocal axes of the conventional cell.", "The remaining notes are on the crystal's structure and ground state.", "The gap in r²SCAN is typically 20 to 30% too narrow, by our tests."], "caution": "Some of these results are doubtful; see the notes after them.", "structure": {"cell": {"a": 3.811, "c": 31.137}, "sites": [["Zn", "2a", 0, 0, 0], ["Zn", "2a", 0, 0, 0.2002], ["Zn", "2b", "1/3", "2/3", 0.1001], ["Zn", "2b", "1/3", "2/3", 0.4001], ["Zn", "2b", "1/3", "2/3", 0.8001], ["S", "2a", 0, 0, 0.0749], ["S", "2a", 0, 0, 0.2751], ["S", "2b", "1/3", "2/3", 0.1752], ["S", "2b", "1/3", "2/3", 0.475], ["S", "2b", "1/3", "2/3", 0.8751]], "relaxed_in": "r²SCAN", "starting_structure": "a measured one from the Crystallography Open Database"}, "values": {"conductivity_W_per_m_K": 12, "conductivity_by_axis_W_per_m_K": {"a": 12, "b": 12, "c": 10}, "isotopically_pure_conductivity_W_per_m_K": 12, "conductivity_in_100_nm_grains_W_per_m_K": 5.6, "lattice_thermal_diffusivity_mm2_per_s": 5.6, "isochoric_heat_capacity_MJ_per_m3_K": 2.06, "heat_carriers": {"median_free_path_nm": 130, "median_speed_km_per_s": 2.6, "median_lifetime_ps": 46, "percent_of_heat_capacity_that_carries_half_the_heat": 0.75}, "frequency_below_which_heat_is_carried_cm-1": {"50%": 52, "90%": 108}, "percent_of_heat_by_frequency_cm-1": {"0 to 40": 29, "40 to 60": 33, "60 to 80": 18, "80 to 100": 8, "100 to 120": 3, "120 to 140": 4, "over 140": 4}, "percent_of_heat_by_branch": {"1": 13, "2": 14, "3": 8, "4": 8, "5": 7, "6": 3, "7 to 60": 46}, "modes_that_carry_the_most_heat": [{"branch": 7, "at": "q = (1/11, 0, 0)", "equivalent_wavevectors": 6, "frequency_cm-1": 52, "speed_km_per_s": 5.1, "lifetime_ps": 64, "percent_of_heat": 6.1}, {"branch": 8, "at": "q = (1/11, 0, 1/3)", "equivalent_wavevectors": 12, "frequency_cm-1": 57, "speed_km_per_s": 4.5, "lifetime_ps": 46, "percent_of_heat": 5.9}, {"branch": 2, "at": "q = (1/11, 0, 1/3)", "equivalent_wavevectors": 12, "frequency_cm-1": 28, "speed_km_per_s": 2.8, "lifetime_ps": 120, "percent_of_heat": 5.8}, {"branch": 1, "at": "q = (1/11, 0, 1/3)", "equivalent_wavevectors": 12, "frequency_cm-1": 28, "speed_km_per_s": 2.6, "lifetime_ps": 100, "percent_of_heat": 4.4}, {"branch": 2, "at": "q = (1/11, 0, 0)", "equivalent_wavevectors": 6, "frequency_cm-1": 26, "speed_km_per_s": 2.6, "lifetime_ps": 120, "percent_of_heat": 3.0}, {"branch": 4, "at": "q = (1/11, 0, 1/3)", "equivalent_wavevectors": 12, "frequency_cm-1": 36, "speed_km_per_s": 3.2, "lifetime_ps": 75, "percent_of_heat": 2.7}, {"branch": 1, "at": "q = (1/11, 0, 0)", "equivalent_wavevectors": 6, "frequency_cm-1": 25, "speed_km_per_s": 2.5, "lifetime_ps": 120, "percent_of_heat": 2.7}, {"branch": 5, "at": "q = (0, 0, 1/3)", "equivalent_wavevectors": 2, "frequency_cm-1": 21, "speed_km_per_s": 5.9, "lifetime_ps": 200, "percent_of_heat": 2.5}], "heat_capacity_weighted_anharmonic_linewidth_percent_of_frequency": 4.0, "cubic_forces_at_classical_thermal_displacements_percent_of_harmonic": 29, "four_phonon_percent_of_heat_carrying_phonons_scattering": 30, "tunnelling_percent_of_conductivity": 4}, "ground_state": {"method": "r²SCAN", "program": "dft", "energy_above_hull_meV_per_atom": 0, "magnetic_order": "none"}, "notes_on_the_results": {"notes": ["The conductivity would be 49% higher without four-phonon scattering, and 1% lower in the relaxation-time approximation.", "Our own correction for the longest sound waves, which phono3py's mesh samples poorly, gives 11% of the conductivity.", "At 600 K its phonons are strongly damped. Heat then also shifts their frequencies, which is left out, and can change the value by a third or more.", "In its harmonic spectrum, by frozen waves, a mode at Γ or on the zone's boundary is too soft, beside the calculation's noise, to be sure of its frequency or that it's real."]}, "run_times": {"this_property": ["Drawing of randomly displaced supercells: 2 s on 4 vCPUs (AMD EPYC).", "r²SCAN single point, 74 runs: from 10 s (60 atoms, 9 k-points) to 48 s (100 atoms, 12 k-points) on 16 vCPUs (AMD EPYC), summing to 24 min.", "r²SCAN DFPT permittivity and Born charges with their ground state (20 atoms, 49 k-points, 49-point k-mesh for the density and further k-points of its own for the field's response): 33 s on 16 vCPUs (AMD EPYC).", "phono3py and FourPhonon, phonon Boltzmann transport with three-phonon scattering and randomly sampled four-phonon processes, after a fit of force constants to given forces (20 atoms, 363 three-phonon q-points): 4.8 min on 16 vCPUs (Intel Xeon).", "Together these used 7.9 vCPU-hours."]}}